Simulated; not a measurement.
{"formula": "BaPt(BO3)2", "space_group": "R-3", "property": "electronic permittivity and Born charges", "method": {"name": "HSE06 perturbation theory, with the ions held, on the structure from r²SCAN", "program": "dft", "known_error": "In our tests of HSE06 on 19 crystals without moments, the electronic permittivity was typically 2% from the measured one, and at worst 35% too low."}, "notes": ["The indices and the reflectance, at normal incidence, hold well below the gap and above the vibrations, and the polarisability is by Clausius and Mossotti's relation. A single permittivity is a mean over directions, and the single index and the reflectance follow from the mean electronic permittivity. The principal indices are listed lowest first, and the birefringence is their spread.", "Tensors have x along a and y in the plane of a and b, and a Born tensor is that of the atom at its site's listed position, with a row for each direction of the field.", "The structure's stability wasn't tested in HSE06.", "The values leave out spin–orbit coupling.", "The remaining notes are on the crystal's structure and ground state.", "In our tests on compounds of Rh, Ir, Pd, Pt or Au with oxygen or a halogen, the gap in r²SCAN was typically 30 to 50% narrower than HSE06's, which may itself be too wide."], "values": {"electronic_permittivity": 3.75, "refractive_index": 1.94, "principal_refractive_indices": [1.767, 2.017, 2.017], "birefringence": 0.251, "reflectance_below_the_gap": 0.102, "electronic_polarisability_Å3_per_formula_unit": 14.3, "electronic_permittivity_tensor": [[4.07, 0, 0], [0, 4.07, 0], [0, 0, 3.12]], "born_charges_e": [{"site": "Ba", "mean": 2.89, "tensor": [[2.46, -0.08, 0], [0.08, 2.46, 0], [0, 0, 3.76]]}, {"site": "Pt", "mean": 3.25, "tensor": [[3.75, 0.01, 0], [-0.01, 3.75, 0], [0, 0, 2.26]]}, {"site": "B", "mean": 2.45, "tensor": [[3.48, 0.91, 0], [-0.91, 3.48, 0], [0, 0, 0.39]]}, {"site": "O", "mean": -1.84, "tensor": [[-2.4, -1.14, -0.57], [-0.56, -1.99, 0.03], [-0.41, 0.05, -1.13]]}]}, "structure": {"cell": {"a": 4.919, "c": 17.923}, "sites": [["Ba", "3a", 0, 0, 0], ["Pt", "3b", 0, 0, 0.5], ["B", "6c", 0, 0, 0.2252], ["O", "18f", 0.0336, 0.4142, 0.898]], "relaxed_in": "r²SCAN", "starting_structure": "a calculated one, made by putting other elements into a structure from the Materials Project or the Crystallography Open Database and relaxing it with the learned potential PET-OMat"}, "ground_state": {"method": "r²SCAN", "program": "dft", "energy_above_hull_meV_per_atom": 26, "magnetic_order": "none"}, "run_times": {"this_property": ["HSE06 single point (10 atoms, 36 k-points): 8 s on 16 vCPUs (AMD EPYC).", "HSE06 DFPT permittivity and Born charges with their ground state (10 atoms, 36 k-points, further k-points of its own for the field's response): 26 s on 16 vCPUs (AMD EPYC).", "Together these used 9.1 vCPU-minutes."]}}